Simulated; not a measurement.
{"formula": "Sr5(BO3)3Br", "space_group": "C222_1", "property": "Pockels effect", "method": {"name": "r²SCAN perturbation theory for χ⁽²⁾, the Raman tensors, the Born charges and the vibrations at Γ, in a clamped cell at 0 K and at low optical frequency", "program": "The DFT code, with our own scripts for combining those by Veithen, Gonze and Ghosez's formula", "known_error": "In our tests on ten bulk crystals with gaps over 1.5 eV in r²SCAN, a main entry was typically 16% from the measured one and 0.6 to 1.3 times it, but three or four times off against films of AlN and GaN, and other entries were rougher."}, "notes": ["r is in Voigt's notation, with x, y and z along a, b and c. Symmetry gives the entries that aren't listed, and all change sign in the inverted crystal.", "Each largest value is over all polarisations of the light and directions of the field. The field's sense, which isn't given, is the one that makes r positive, and its parts' signs follow that.", "A field E changes the refractive index n by −n³rE/2.", "The remaining notes are on the crystal's structure and ground state.", "The gap in r²SCAN is typically 20 to 30% too narrow, by our tests."], "values": {"largest_r_pm_per_V": 0.28, "largest_n3r_pm_per_V": 1.42, "largest_n3r_over_the_permittivity_along_the_field_pm_per_V": 0.16, "of_the_largest_r": {"light_polarised": "at θ = 45° from z and φ = 90° from x", "field": "along a", "electrons_part_pm_per_V": 0.29, "ions_part_pm_per_V": -0.01, "clamped_permittivity_along_the_field": 9.06, "vibrations_that_give_most": [{"frequency_cm-1": 181, "part_pm_per_V": -0.29, "kinetic_energy": "57% on Sr and 40% on O"}]}, "r_pm_per_V": {"r41": -0.28, "r63": -0.18, "r52": -0.09}, "electrons_parts_pm_per_V": {"r41": -0.29, "r63": -0.28, "r52": -0.28}, "ions_parts_pm_per_V": {"r41": 0.01, "r63": 0.1, "r52": 0.19}, "refractive_indices_for_light_polarised": {"along a": 1.743, "along b": 1.726, "along c": 1.729}}, "structure": {"cell": {"a": 10.052, "b": 14.142, "c": 7.584}, "sites": [["Sr", "4a", 0.2423, 0, 0], ["Sr", "4b", 0, 0.3631, 0.25], ["Sr", "4b", 0, 0.6355, 0.25], ["Sr", "8c", 0.1375, 0.1305, 0.4282], ["B", "4a", 0.627, 0, 0], ["B", "8c", 0.1947, 0.2113, 0.0278], ["O", "4a", 0.4887, 0, 0], ["O", "8c", 0.1174, 0.1469, 0.1166], ["O", "8c", 0.1429, 0.2988, 0.986], ["O", "8c", 0.1738, 0.3112, 0.4856], ["O", "8c", 0.1918, 0.498, 0.8399], ["Br", "4b", 0, 0.9378, 0.25]], "relaxed_in": "r²SCAN", "starting_structure": "a calculated one from the Materials Project"}, "ground_state": {"method": "r²SCAN", "program": "dft", "energy_above_hull_meV_per_atom": 10, "magnetic_order": "none"}, "notes_on_the_results": {"notes": ["The electrons' response keeps r²SCAN's own gap, which is about 4.6 eV on its k-mesh, though a mesh can miss the band edges. The cell is clamped, as above its acoustic resonances, so the part that a piezoelectric strain adds is left out.", "An assumed error of 0.06 eV/Å² in the force constants could change the largest r by about 0.03 pm/V.", "The product n³r is largest for about the same light and field as r.", "The ratio of n³r to the clamped permittivity along the field is largest for about the same light and field as r."]}, "run_times": {"this_property": ["r²SCAN DFPT Raman tensors and χ⁽²⁾ with their ground state (36 atoms, 2×2×2 k-mesh, 36-point k-mesh for the density and further k-points of its own for the field's response): 2.6 min on 16 vCPUs (AMD EPYC).", "r²SCAN DFPT Γ-point phonons, permittivity and Born charges with their ground state (36 atoms, 3×3×3 k-mesh, further k-points of its own for the field's response): 2.6 min on 16 vCPUs (AMD EPYC).", "Together these used 83 vCPU-minutes."]}}